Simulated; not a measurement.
{"what": "The passage of one Pd atom through monolayer h-BN with no defect, at 4% biaxial tension.", "series": ["Metals through monolayer h-BN with no defect, at 4% biaxial tension (the metal changes)", "Pd through monolayer h-BN with no defect, under biaxial tension (the strain changes)"], "method": "Plane-wave PAW DFT in our DFT code, with a smooth cutoff about 510 eV, Gaussian smearing of 0.01 eV, a dipole correction and a search for lower electronic states at each minimum and top. Structures, and every value that names no other method, are from r²SCAN+rVV10 on Γ alone, at its own lattice constant. The values of HSE06+rVV10, rev-vdW-DF2, RPBE are single points at those structures, and not their own minima or saddles. HSE06's rVV10 has our DFT code's own fitted damping. RPBE has no dispersion. The periodic cell is neutral, with one guest, and the sheet free-standing, with no substrate, metal film or field. Energies are static, with no zero-point or thermal terms, and with collinear spin and no spin–orbit coupling.", "search": "The learned potential PET-MAD-S 1.6 proposed the structures: it dropped the atom on up to ten spots of each face (or of one, where they're alike) and put it at 16 random places in the sheet, all within 2.3 Å of the cell's middle, and relaxed 6 ways through, of which 1 had its minima relaxed in DFT. The minima and tops given here were then relaxed in r²SCAN+rVV10, with every atom free and the cell fixed, the tops by a climbing elastic band. The atom was also dropped on any of the usual sites that those lacked in r²SCAN+rVV10 itself. The path is the lowest over all those hops, which may be joined through copies by symmetry. Hops that looked far lower than the highest weren't climbed. No path was tried on which the atom stays behind in place of one of the sheet's, so a lower route may exist.", "lab_check": "The barriers are unchecked, as we found no measured one for a metal's passage through a known opening. Against related measurements, mostly on supported sheets or bulk crystals, r²SCAN+rVV10 missed two of our marks. Taking a top under the free atom's energy plus 0.3 eV as passable, it gave 4 of 5 reported outcomes (3 of them inferred with DFT's help), but not the only one that was blocked, Au at bilayer silica. For K on graphene it gave a binding 46% (0.46 eV) stronger, and a height just over 7% lower, than those on graphite, against marks of 25% and 7%. It met our marks on 6 bond lengths in graphene's holes (1.2% off on average; 4 are EXAFS fits of N-doped carbon powders) and on adatoms' sites and magnetism (5 of 6 right, but not Co's site).", "known_errors": "The search can miss a lower path or minimum. A second one, with other random starts and twice the effort, moved 5 of 58 random cases' barriers by over 0.1 eV: one down by 0.4 eV (53%), and four up by 8 to 14%. Another learned potential led DFT to a barrier over 0.1 eV lower in 2 of 27 (by 4 to 5%), and to such a deeper minimum in 1 of 28 (by 7% of its binding). Cells about twice as large moved 10 barriers by 0.05 eV on average (1.5% of their mean, but 45% of the smallest), and their binding energies by up to 7%, though the cases that depend most on the k-mesh weren't among them. In 4 cases VASP, on the same structures, differed by up to 0.02 eV in the barrier (at most 8%) and up to 0.13 eV in the binding energy (29% of that one).", "definitions": "A minimum counts if the guest has pulled none of the sheet's atoms from its place, or else only where no other was found. A landing is the lowest such one that an atom dropped from that side relaxed into, which can lie within the sheet, or at which the proposed paths stopped at over 0.5 Å from the middle on that side, if the way from there has the same top. A barrier is the path's top over that landing, so it leaves out the energy to get away again afterwards. The binding energy is the free atom's and the empty sheet's, less that of the deepest minimum that counts, which needn't lie on the path. A height is over the sheet's middle plane, as that lies about the atom. The solid metal is fcc Pd.", "empty_sheet": {"cell": "B36N36", "unstrained_lattice_constant_A": 2.499, "faces_are_alike": true, "widest_straight_channel_radius_to_the_nuclei_A": 1.5, "buckling_A": 0.0, "cell_moment_muB": {"r²SCAN+rVV10": 0.0, "HSE06+rVV10": 0.0, "rev-vdW-DF2": 0.0, "RPBE": 0.0}, "highest_filled_and_lowest_empty_level_from_the_upper_vacuum_eV": {"r²SCAN+rVV10": [-6.19, -1.14], "HSE06+rVV10": [-6.73, -1.08]}}, "free_atom_moment_muB": {"r²SCAN+rVV10": 0.0, "HSE06+rVV10": 0.0, "rev-vdW-DF2": 0.0, "RPBE": 0.0}, "energies": {"barrier_from_above_eV": {"r²SCAN+rVV10": 5.9, "HSE06+rVV10": 6.23, "rev-vdW-DF2": 6.01, "RPBE": 6.28}, "binding_energy_eV": {"r²SCAN+rVV10": 1.5, "HSE06+rVV10": 1.17, "rev-vdW-DF2": 1.31, "RPBE": 0.67}, "top_over_the_free_atom_eV": {"r²SCAN+rVV10": 4.4, "HSE06+rVV10": 5.05, "rev-vdW-DF2": 4.7, "RPBE": 5.61}, "deepest_minimum_over_the_solid_metal_eV": {"r²SCAN+rVV10": 2.94}, "top_over_the_solid_metal_eV": {"r²SCAN+rVV10": 8.84}}, "agreement": {"barrier_from_above": "The 4 functionals span 0.38 eV (6% of r²SCAN+rVV10's value), and agree on the sign.", "binding_energy": "The 4 functionals span 0.83 eV (55% of r²SCAN+rVV10's value), and agree on the sign.", "top_over_the_free_atom": "The 4 functionals span 1.21 eV (27% of r²SCAN+rVV10's value), and agree on the sign."}, "rates": {"about": "log₁₀ of the passages a second of an atom at the upper landing, by Arrhenius's law with an assumed, and not calculated, attempt frequency of 10¹³ per second. It leaves out getting away on the far side, and the atom's leaving by easier ways.", "at_100_C": {"r²SCAN+rVV10": -66.7, "HSE06+rVV10": -71.1, "rev-vdW-DF2": -68.2, "RPBE": -71.8, "spread_in_decades": 5.1}, "at_400_C": {"r²SCAN+rVV10": -31.2, "HSE06+rVV10": -33.6, "rev-vdW-DF2": -32.0, "RPBE": -34.0, "spread_in_decades": 2.8}}, "landing_from_above": {"height_A": 2.03, "nearest_neighbours_A": {"N": [2.09]}, "guest_hirshfeld_moment_muB": 0.0, "guest_bader_charge_e": 0.07, "largest_move_of_a_sheet_atom_A": 0.07, "cell_moment_muB": {"r²SCAN+rVV10": 0.0, "HSE06+rVV10": 0.0, "rev-vdW-DF2": 0.0, "RPBE": 0.0}, "highest_filled_and_lowest_empty_level_from_the_upper_vacuum_eV": {"r²SCAN+rVV10": [-4.89, -2.5], "HSE06+rVV10": [-5.49, -2.22]}}, "top_of_the_path": {"height_A": -0.01, "nearest_neighbours_A": {"B": [1.91, 1.97, 2.4], "N": [1.99, 2.1]}, "guest_hirshfeld_moment_muB": 0.0, "guest_bader_charge_e": -0.05, "sheet_bonds_opened": ["B–N from 1.50 to 3.00 Å", "B–N from 1.50 to 3.30 Å"], "largest_move_of_a_sheet_atom_A": 1.72, "cell_moment_muB": {"r²SCAN+rVV10": 0.0, "HSE06+rVV10": 0.0, "rev-vdW-DF2": 0.0, "RPBE": 0.0}, "highest_filled_and_lowest_empty_level_from_the_upper_vacuum_eV": {"r²SCAN+rVV10": [-5.34, -2.7], "HSE06+rVV10": [-5.96, -2.44]}, "energy_of_bending_the_sheet_alone_eV": 9.43}, "path": {"about": "From above to below, in r²SCAN+rVV10. Energies count from the landing from above, and the images' include the smearing's entropy.", "steps": [{"minimum_eV": 0.0, "height_A": 2.03, "nearest_neighbours_A": {"N": [2.09]}}, {"hop": "climbed", "top_eV": 5.9, "images_height_A": [2.03, 1.91, 1.54, 1.04, -0.01, -1.06, -1.64, -2.01, -2.03], "images_eV": [0.0, 0.38, 3.5, 5.17, 5.9, 5.1, 3.82, 0.26, 0.0], "images_cell_moment_muB": [0, 0, 0, 0, 0, 0, 0, 0, 0]}, {"minimum_eV": 0.0, "height_A": -2.03, "nearest_neighbours_A": {"N": [2.09]}}]}, "structures": {"about": "Cartesian positions in Å, from r²SCAN+rVV10, of the guest and of 24 of the sheet's atoms about its way.", "cell": [[15.596, 0.0, 0.0], [-7.798, 13.507, 0.0], [0.0, 0.0, 14.0]], "empty": ["B 0.00 1.50 0.00", "N 1.30 0.75 0.00", "B -1.30 3.75 0.00", "N 0.00 3.00 0.00", "B 2.60 -3.00 0.00", "B 1.30 -0.75 0.00", "N 2.60 -1.50 0.00", "B 2.60 1.50 0.00", "N 3.90 0.75 0.00", "B 1.30 3.75 0.00", "N 2.60 3.00 0.00", "B 3.90 -0.75 0.00", "N -3.90 0.75 0.00", "B -2.60 -3.00 0.00", "N -1.30 -3.75 0.00", "B -3.90 -0.75 0.00", "N -2.60 -1.50 0.00", "B -2.60 1.50 0.00", "N -1.30 0.75 0.00", "N -2.60 3.00 0.00", "B 0.00 -3.00 0.00", "N 1.30 -3.75 0.00", "B -1.30 -0.75 0.00", "N 0.00 -1.50 0.00"], "landing_from_above": ["Pd 1.33 0.74 2.02", "B -0.02 1.51 0.03", "N 1.30 0.75 -0.06", "B -1.30 3.76 0.00", "N 0.00 3.01 0.00", "B 2.60 -3.01 0.00", "B 1.30 -0.77 0.04", "N 2.61 -1.51 0.00", "B 2.62 1.51 0.04", "N 3.91 0.75 0.00", "B 1.30 3.76 0.00", "N 2.60 3.01 0.00", "B 3.91 -0.75 0.00", "N -3.90 0.75 0.00", "B -2.60 -3.00 0.00", "N -1.30 -3.76 0.00", "B -3.90 -0.75 0.00", "N -2.60 -1.50 -0.01", "B -2.61 1.50 0.00", "N -1.31 0.75 0.00", "N -2.60 3.00 0.00", "B 0.00 -3.01 0.00", "N 1.30 -3.75 0.00", "B -1.31 -0.75 0.00", "N -0.01 -1.51 0.00"], "top_of_the_path": ["Pd 0.65 -0.06 -0.27", "B -0.36 1.60 0.03", "N 2.08 0.83 -1.53", "B -1.38 3.78 0.06", "N -0.08 3.01 -0.01", "B 2.65 -3.01 -0.25", "B 2.23 -0.51 -1.25", "N 2.94 -1.57 -0.69", "B 2.88 1.55 -0.59", "N 4.09 0.75 -0.16", "B 1.30 3.70 -0.10", "N 2.64 2.99 -0.19", "B 4.14 -0.75 -0.24", "N -4.01 0.75 0.17", "B -2.70 -3.05 0.14", "N -1.39 -3.79 0.11", "B -4.02 -0.77 0.16", "N -2.78 -1.54 0.19", "B -2.76 1.53 0.21", "N -1.52 0.77 0.33", "N -2.68 3.03 0.12", "B -0.12 -2.99 0.18", "N 1.29 -3.68 -0.06", "B -1.52 -0.85 0.36", "N -0.33 -1.61 0.51"]}, "run_times": ["relaxation with r²SCAN+rVV10 in our DFT code (2 atoms): 4 s on 8 vCPUs (AMD EPYC).", "starting structures, relaxed by the learned potential PET-MAD-S 1.6 (72 atoms): 56 s on 4 vCPUs (AMD EPYC).", "r²SCAN+rVV10 relaxations in our DFT code, with searches for lower electronic states, 8 runs (72 to 73 atoms): 21 to 258 s each on 16 vCPUs (AMD EPYC, Intel Xeon).", "a search for resting places and paths, by the learned potential PET-MAD-S 1.6 (73 atoms): 403 s on 8 vCPUs (Intel Xeon).", "r²SCAN+rVV10 climbing elastic band in our DFT code, with a search for lower electronic states at its top (73 atoms): 857 s on 16 vCPUs (Intel Xeon).", "single points in our DFT code, with searches for lower electronic states, by r²SCAN+rVV10, rev-vdW-DF2, RPBE, 4 runs (1 to 73 atoms): 57 to 225 s each on 16 vCPUs (AMD EPYC, Intel Xeon).", "HSE06+rVV10 single point in our DFT code, started from r²SCAN+rVV10's, with searches for lower electronic states, 2 runs (73 atoms): 22 to 34 s each on one H100.", "single points in our DFT code, with searches for lower electronic states, by r²SCAN+rVV10 (72 atoms): 74 s on 16 vCPUs (Intel Xeon).", "HSE06+rVV10 single point in our DFT code, started from r²SCAN+rVV10's, with searches for lower electronic states, 2 runs (1 to 72 atoms): 22 to 23 s each on one H200.", "r²SCAN+rVV10 relaxation of the solid metal in our DFT code (1 atoms): 19 s on 8 vCPUs (AMD EPYC)."]}